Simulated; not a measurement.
{"formula": "Cs2OsCl2F4", "space_group": "Fmmm", "property": "Bader charges", "method": {"name": "r²SCAN+rVV10, with Bader's analysis of the density", "program": "our DFT code", "known_error": "In our tests on over 100 crystals, our DFT code's and VASP's mean charges of an element differed by 0.01 e in the median, and by about 0.3 e at most, in perchlorates, where our DFT code's match a calculation with all the electrons."}, "notes": ["A Bader charge is not an oxidation state: in a salt it's usually smaller, and in an alloy it also counts how the atoms share the space.", "Our own script averages the atoms' charges, and gives any maximum of the density on a bond between two like atoms of a non-metal or metalloid to those atoms.", "The values leave out spin–orbit coupling.", "The remaining notes are on the crystal's structure and ground state.", "Without a U, the gap in r²SCAN+rVV10 of a compound with moments on an open d shell can be several times too narrow.", "The magnetic orders were compared without spin–orbit coupling, which is strong on Os, and can change which is lowest.", "r²SCAN+rVV10 can choose the wrong magnetic order, or give one to a crystal that really has none."], "caution": "The crystal's structure or ground state is in some doubt; see the notes after the results.", "structure": {"cell": {"a": 8.265, "b": 9.498, "c": 10.163}, "sites": [["Cs", "8f", 0.25, 0.25, 0.25], ["Os", "4a", 0, 0, 0], ["Cl", "8g", 0.2833, 0, 0], ["F", "8h", 0, 0.2015, 0], ["F", "8i", 0, 0, 0.1949]], "relaxed_in": "r²SCAN+rVV10", "starting_structure": "a calculated one from the Alexandria database"}, "values": {"mean_charges_e": {"Cs": 0.91, "Os": 2.05, "Cl": -0.55, "F": -0.69}, "mean_basin_volumes_Å3": {"Cs": 34.1, "Os": 12.3, "Cl": 28.9, "F": 15.3}}, "ground_state": {"method": "r²SCAN+rVV10", "program": "our DFT code", "energy_above_hull_meV_per_atom": 9, "magnetic_order": "antiferromagnetic"}, "notes_on_the_results": {"notes": ["The remaining notes are on the crystal's structure and ground state.", "The crystal's relaxation began in space group I4/mmm with 9 atoms in the primitive cell, and didn't keep that symmetry.", "By the formula's charges, its Os has four 5d electrons, and in an octahedron spin–orbit coupling usually leaves such an ion with no moment (J = 0). So the real crystal may well have no moments on Os, and no order of them. In our tests K₂OsBr₆ and Ba₂YIrO₆ kept their moments even with the coupling, though both are really non-magnetic (Warzanowski et al., doi:10.1103/PhysRevB.108.125120, 2023; and Hammerath et al., arXiv:1707.06027, 2017)."]}, "run_times": {"this_property": ["Our DFT code, r²SCAN+rVV10 single point with Bader charges (18 atoms, 108 k-points, spin-polarised): 11 s on 16 vCPUs (AMD EPYC)."]}}